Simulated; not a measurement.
{"material": "amorphous SiO₂/largely crystalline HfO₂ with an oxide layer of 50% Al and 50% Ta", "family": "dipole layers between amorphous silica and largely crystalline hafnia", "design": {"dopant": "Ta", "codopant": "Al", "share": 50}, "added_cations_1e14_per_cm2": {"Al": 3.63, "Ta": 3.63}, "method": "Learned potentials made this structure. NEP89 quenched the two films, and PET-MAD relaxed them, and then, with every mass set to 25 u, melted the middle of the stack at 5000 K, held it at 3200 K for 4.5 ps, cooled it to 1400 K in 9 ps and then to 100 K, and relaxed it. r²SCAN at 500 eV (PAW, Γ point, dipole correction) then relaxed it for up to 12 steps, towards 0.12 eV/Å. Atoms tagged 0 stayed where the potentials put them, and those tagged 2 moved as one body. The undoped stacks' and crystalline oxides' values were calculated beforehand in the DFT code, with the same PAW files. A threshold shift is the vacuum step of a blank, which is the same stack with a layer of HfO₂, less this stack's.", "check_against_measurements": "This method missed its check: for six elements, differences between mean shifts were 0.32 V off, where 0.25 was allowed and predicting no change gives 0.44. That supports a large change's direction, and not its size. The other quantities are unchecked. Measured with Al alone, in other stacks: +40 mV for each 10¹⁴/cm² (Suarez-Segovia et al., IEEE Electron Device Letters), and +0.12 V for 0.56 nm of its oxide (Zheng et al., IEEE Transactions on Electron Devices, 2022).", "limits": "There is no silicon channel, gate metal or fixed charge, and the layer was put at the interface by hand. The potentials have no explicit long-range electrostatics. PET-MAD's energies favour large dipoles more than r²SCAN's do, so it probably exaggerates differences between layers. The slab's free faces can set its gap. The melt's height is fixed by an assumed volume for each oxide, which the added thickness mostly repeats.", "note": "This is one small glass. Its step scatters from glass to glass by 0.6 to 1.2 V, depending on the layer, so only the mean of many is a prediction. A state's shares are as the DFT code divides it among the atoms, and another division would give other shares.", "zero_of_the_shifts": "The blank only adds HfO₂ to HfO₂, which should shift nothing, yet its vacuum step lies 0.26 ± 0.05 V from that of the stack with no layer, for an unknown cause. So the zero of these shifts is unsure by about that much, and those from the blank were mostly more negative than the measured ones.", "threshold_shift_of_all_cells_V": {"mean": 0.101, "standard_error": 0.066, "cells": 125, "mean_from_the_stack_with_no_layer": 0.368}, "r2SCAN": {"vacuum_step_hafnia_less_silica_eV": -1.251, "slab_gap_eV": 4.073, "highest_filled_state_shares": {"O": 0.95, "Si": 0.0, "Hf": 0.05, "Al": 0.0, "Ta": 0.0}, "lowest_empty_state_shares": {"O": 0.37, "Si": 0.01, "Hf": 0.12, "Al": 0.0, "Ta": 0.5}, "threshold_shift_V": -0.654, "largest_force_left_eV_per_angstrom": 0.15, "dopants": {"Al": {"effective_coordination_number": 4.29, "oxygen_bond_angstrom": 1.808, "share_of_its_oxygens_on_Si": 0.35, "share_of_its_oxygens_on_Hf": 0.59}, "Ta": {"effective_coordination_number": 5.18, "oxygen_bond_angstrom": 1.946, "share_of_its_oxygens_on_Si": 0.33, "share_of_its_oxygens_on_Hf": 0.48}}, "Si_O_Si_bridges": 41, "oxygens_on_one_Si": 15, "O_O_bonds": 0}, "structure_from_the_learned_potentials": {"cell_angstrom": [10.5, 10.5, 29.0], "elements": "O O O O O Si O Si O O O O Si O Si O Si O Si O O O O Si O Si Si Si O Si O O O Si O Si Si O Si Si O O Si O O Si O Si O O O O O O O Si Si O O O O Si O O O O O O Si O O Si O Hf O O O O Hf Hf O O Hf O O Hf O O Hf O Hf O O O O O Hf O Hf O O O O O O O Hf O O O Hf Hf Hf O O Hf O Hf Hf O O O Hf Hf Hf O O O O O O Hf Hf Hf O O Hf O O O O O O Hf O Al Al O O O O O Ta O Ta O Ta O O Al O Al O O Ta O O O", "tags": "000101110101011001100000000101101110000000101101110011000101111110111101122221211211221121212222121122221221211221121212221111222112111211111212111111111111111111111111", "positions_angstrom": [[1.98, 3.914, 7.92], [7.871, 2.614, 8.038], [5.545, 5.747, 6.542], [5.165, 7.825, 10.224], [4.013, 0.08, 5.962], [2.372, 1.764, 11.872], [4.322, 4.917, 10.857], [1.188, 4.692, 11.491], [9.98, 6.447, 5.16], [4.217, 6.685, 13.093], [4.756, 4.007, 8.31], [1.233, 0.912, 16.325], [0.583, 4.335, 8.65], [4.407, 0.145, 16.338], [5.192, 7.742, 14.188], [0.914, 9.46, 8.9], [7.845, 2.907, 6.423], [1.952, 3.275, 11.432], [2.106, 10.383, 9.489], [8.814, 4.104, 5.902], [8.344, 1.584, 5.588], [6.611, 7.559, 8.219], [1.002, 4.284, 5.506], [5.262, 9.753, 6.578], [1.362, 9.98, 6.386], [8.335, 0.04, 6.11], [10.143, 5.045, 6.001], [8.236, 0.714, 11.681], [5.351, 8.254, 5.954], [6.456, 6.978, 9.718], [10.367, 4.719, 12.385], [2.798, 0.661, 8.214], [5.189, 7.587, 15.835], [4.636, 1.671, 16.765], [3.985, 1.556, 11.852], [9.176, 7.733, 5.799], [5.084, 4.227, 6.74], [10.095, 8.07, 7.095], [2.203, 3.553, 6.332], [0.196, 9.522, 7.451], [6.27, 3.27, 6.172], [4.989, 9.603, 8.165], [5.46, 1.414, 11.216], [9.394, 0.018, 7.365], [8.568, 1.028, 10.099], [5.33, 4.209, 9.786], [2.123, 1.965, 6.027], [3.852, 5.271, 12.332], [6.773, 1.302, 12.16], [6.465, 5.362, 9.664], [6.756, 10.362, 6.449], [8.835, 9.25, 5.181], [6.066, 8.852, 13.307], [5.547, 0.004, 10.436], [10.26, 2.956, 8.822], [2.582, 0.539, 6.614], [6.294, 7.138, 6.672], [3.187, 9.365, 10.108], [7.734, 7.048, 5.991], [5.143, 4.935, 15.574], [8.561, 3.447, 10.816], [4.089, 3.87, 14.952], [7.531, 7.28, 10.92], [2.264, 5.685, 12.231], [1.677, 0.843, 10.72], [10.331, 5.324, 7.603], [5.729, 2.75, 10.322], [0.863, 5.166, 9.998], [8.776, 2.538, 9.443], [4.173, 4.063, 13.33], [3.7, 4.014, 5.924], [4.74, 9.312, 9.712], [2.504, 3.915, 15.378], [1.849, 7.4, 22.312], [5.347, 0.717, 23.84], [0.099, 1.031, 22.013], [5.346, 3.524, 23.778], [1.847, 7.963, 20.158], [8.85, 2.15, 22.307], [5.361, 6.165, 17.532], [0.276, 5.95, 18.506], [1.847, 0.718, 23.835], [3.67, 3.749, 19.493], [4.586, 2.401, 15.306], [5.35, 8.777, 23.786], [5.35, 7.401, 22.316], [5.934, 1.954, 17.608], [2.856, 10.13, 18.397], [3.6, 10.066, 23.411], [9.569, 8.276, 17.823], [0.101, 10.068, 23.409], [7.684, 2.131, 19.61], [3.598, 1.032, 22.02], [8.849, 5.965, 23.837], [5.344, 5.964, 23.84], [7.103, 8.809, 21.835], [1.708, 1.354, 18.406], [0.099, 6.284, 22.018], [7.033, 8.772, 19.724], [8.924, 9.964, 20.175], [1.847, 5.964, 23.833], [3.598, 6.284, 22.017], [1.845, 3.524, 23.772], [7.098, 6.285, 22.024], [3.454, 2.333, 17.765], [3.592, 3.554, 21.822], [0.096, 4.813, 23.402], [8.81, 7.416, 20.173], [0.098, 8.804, 21.832], [10.036, 6.115, 16.101], [10.395, 9.754, 16.621], [3.595, 4.814, 23.404], [5.348, 2.15, 22.311], [1.511, 8.589, 16.229], [5.625, 4.757, 19.102], [7.1, 10.067, 23.416], [5.294, 2.476, 20.199], [1.848, 2.149, 22.304], [8.747, 6.321, 17.905], [1.852, 8.775, 23.781], [8.847, 3.526, 23.776], [0.094, 3.555, 21.819], [3.731, 8.869, 19.74], [1.199, 2.392, 15.038], [10.451, 8.537, 19.712], [6.947, 7.311, 18.283], [7.097, 3.558, 21.825], [7.099, 1.035, 22.026], [8.85, 8.776, 23.789], [7.559, 4.132, 13.753], [1.854, 1.578, 13.384], [7.097, 4.815, 23.408], [1.543, 5.378, 16.916], [3.502, 8.946, 16.457], [8.563, 4.693, 19.305], [8.854, 0.718, 23.837], [0.228, 4.169, 19.579], [10.266, 2.179, 19.287], [3.407, 5.253, 17.728], [9.515, 8.912, 15.055], [5.347, 7.65, 20.279], [3.607, 8.808, 21.83], [2.05, 4.748, 20.032], [8.85, 7.404, 22.317], [1.822, 6.35, 15.008], [2.561, 7.316, 13.694], [6.064, 1.153, 19.176], [8.377, 9.638, 12.067], [7.208, 10.368, 18.474], [0.332, 10.296, 18.66], [9.064, 6.955, 13.377], [5.298, 10.19, 19.906], [9.007, 3.45, 12.818], [10.037, 3.154, 14.44], [10.468, 7.36, 14.642], [4.09, 7.802, 18.021], [8.922, 0.838, 18.816], [6.562, 6.662, 13.896], [2.25, 2.187, 20.106], [6.839, 5.238, 14.935], [9.127, 0.8, 16.966], [6.998, 3.81, 19.868], [1.06, 8.006, 13.235], [0.977, 3.575, 17.579], [7.666, 7.98, 12.65], [3.656, 8.565, 14.348], [7.342, 5.555, 16.576], [9.25, 1.562, 12.611]]}, "structure_after_r2SCAN": {"cell_angstrom": [10.5, 10.5, 29.0], "elements": "O O O O O Si O Si O O O O Si O Si O Si O Si O O O O Si O Si Si Si O Si O O O Si O Si Si O Si Si O O Si O O Si O Si O O O O O O O Si Si O O O O Si O O O O O O Si O O Si O Hf O O O O Hf Hf O O Hf O O Hf O O Hf O Hf O O O O O Hf O Hf O O O O O O O Hf O O O Hf Hf Hf O O Hf O Hf Hf O O O Hf Hf Hf O O O O O O Hf Hf Hf O O Hf O O O O O O Hf O Al Al O O O O O Ta O Ta O Ta O O Al O Al O O Ta O O O", "tags": "000101110101011001100000000101101110000000101101110011000101111110111101122221211211221121212222121122221221211221121212221111222112111211111212111111111111111111111111", "positions_angstrom": [[1.98, 3.914, 7.92], [7.871, 2.614, 8.038], [5.545, 5.747, 6.542], [5.217, 7.871, 10.235], [4.013, 0.08, 5.962], [2.382, 1.848, 11.83], [4.276, 5.086, 10.591], [1.278, 4.702, 11.418], [9.98, 6.447, 5.16], [4.349, 6.781, 12.803], [4.756, 4.007, 8.31], [0.995, 1.028, 15.982], [0.583, 4.335, 8.65], [4.276, 0.128, 15.925], [5.247, 7.891, 13.874], [0.914, 9.46, 8.9], [7.845, 2.907, 6.423], [2.125, 3.35, 11.229], [2.109, 10.387, 9.496], [8.814, 4.104, 5.902], [8.344, 1.584, 5.588], [6.611, 7.559, 8.219], [1.002, 4.284, 5.506], [5.262, 9.753, 6.578], [1.362, 9.98, 6.386], [8.335, 0.04, 6.11], [10.143, 5.045, 6.001], [8.258, 0.778, 11.619], [5.351, 8.254, 5.954], [6.523, 7.027, 9.742], [10.542, 4.599, 12.399], [2.798, 0.661, 8.214], [5.059, 7.683, 15.499], [4.501, 1.663, 16.323], [3.983, 1.556, 11.884], [9.176, 7.733, 5.799], [5.084, 4.227, 6.74], [10.095, 8.07, 7.095], [2.203, 3.553, 6.332], [0.196, 9.522, 7.451], [6.27, 3.27, 6.172], [4.989, 9.603, 8.165], [5.454, 1.459, 11.228], [9.394, 0.018, 7.365], [8.559, 1.085, 10.042], [5.387, 4.264, 9.744], [2.123, 1.965, 6.027], [3.939, 5.372, 12.095], [6.793, 1.319, 12.132], [6.548, 5.398, 9.668], [6.756, 10.362, 6.449], [8.835, 9.25, 5.181], [6.203, 8.991, 13.115], [5.523, 0.09, 10.384], [10.26, 2.956, 8.822], [2.582, 0.539, 6.614], [6.294, 7.138, 6.672], [3.193, 9.362, 10.108], [7.734, 7.048, 5.991], [5.112, 4.999, 15.291], [8.564, 3.538, 10.729], [4.054, 3.954, 14.627], [7.606, 7.388, 10.905], [2.336, 5.764, 12.122], [1.692, 0.873, 10.709], [10.331, 5.324, 7.603], [5.718, 2.837, 10.387], [0.841, 5.209, 9.969], [8.777, 2.576, 9.413], [4.294, 4.143, 13.029], [3.7, 4.014, 5.924], [4.754, 9.344, 9.718], [2.484, 4.164, 14.998], [1.732, 7.423, 21.806], [5.23, 0.74, 23.334], [-0.018, 1.054, 21.507], [5.229, 3.547, 23.271], [1.722, 7.995, 19.678], [8.733, 2.173, 21.801], [5.254, 6.207, 17.171], [0.191, 6.114, 18.168], [1.73, 0.74, 23.329], [3.592, 3.738, 19.037], [4.47, 2.448, 14.911], [5.234, 8.8, 23.28], [5.233, 7.424, 21.81], [5.793, 1.983, 17.162], [2.675, 10.062, 17.905], [3.483, 10.089, 22.905], [9.403, 8.368, 17.283], [-0.016, 10.091, 22.903], [7.604, 2.197, 19.178], [3.482, 1.055, 21.513], [8.732, 5.988, 23.331], [5.227, 5.987, 23.333], [6.986, 8.832, 21.328], [1.618, 1.271, 17.987], [-0.018, 6.307, 21.511], [6.915, 8.83, 19.229], [8.806, 10.002, 19.706], [1.73, 5.987, 23.327], [3.482, 6.307, 21.511], [1.728, 3.548, 23.266], [6.981, 6.308, 21.518], [3.285, 2.308, 17.288], [3.475, 3.577, 21.316], [-0.021, 4.836, 22.896], [8.69, 7.46, 19.651], [-0.018, 8.828, 21.325], [10.152, 6.198, 15.727], [10.054, 9.907, 16.053], [3.478, 4.837, 22.897], [5.231, 2.173, 21.804], [1.217, 8.864, 15.58], [5.583, 4.779, 18.718], [6.983, 10.09, 22.909], [5.165, 2.447, 19.72], [1.731, 2.172, 21.798], [8.665, 6.402, 17.494], [1.735, 8.798, 23.275], [8.73, 3.549, 23.27], [-0.023, 3.578, 21.313], [3.598, 8.836, 19.243], [1.02, 2.698, 14.973], [10.34, 8.56, 19.186], [6.852, 7.402, 17.793], [6.98, 3.581, 21.318], [6.982, 1.058, 21.52], [8.734, 8.8, 23.283], [7.392, 4.171, 13.439], [1.732, 1.847, 13.294], [6.98, 4.838, 22.902], [1.569, 5.556, 16.608], [3.299, 8.959, 15.955], [8.5, 4.75, 18.907], [8.737, 0.741, 23.33], [0.093, 4.226, 19.132], [10.203, 2.25, 18.744], [3.416, 5.169, 17.415], [9.25, 8.922, 14.479], [5.221, 7.638, 19.739], [3.49, 8.831, 21.324], [1.928, 4.723, 19.508], [8.733, 7.426, 21.811], [2.043, 6.671, 14.838], [2.637, 7.399, 13.278], [5.944, 1.172, 18.71], [8.529, 9.724, 11.908], [7.102, 10.436, 18.019], [0.136, 10.32, 18.134], [9.188, 6.796, 13.145], [5.149, 10.188, 19.367], [8.972, 3.53, 12.714], [9.766, 3.272, 14.446], [10.573, 7.48, 14.324], [3.766, 7.727, 17.522], [8.813, 0.905, 18.369], [6.646, 6.803, 13.735], [2.151, 2.161, 19.653], [6.804, 5.285, 14.632], [8.88, 0.943, 16.502], [6.957, 3.88, 19.425], [1.088, 7.988, 12.825], [0.834, 3.753, 16.977], [7.884, 8.098, 12.638], [3.679, 8.73, 13.875], [7.342, 5.53, 16.255], [9.269, 1.661, 12.522]]}, "run_times": ["melt and quench of 2 cells with the learned potential PET-MAD, 64 runs (168 atoms): 2,241 to 5,120 s each on 4 vCPUs (AMD EPYC, Intel Xeon).", "r²SCAN relaxation, 128 runs (168 atoms): 85 to 1,260 s each on 16 vCPUs (AMD EPYC, Intel Xeon).", "HSE06 single point, 3 runs (168 atoms): 426 to 1,190 s each on 16 vCPUs (AMD EPYC, Intel Xeon)."]}